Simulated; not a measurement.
{"series": "Sharp joins with Cu3Al(100)", "what_changes": "the other conductor, and with it the match of the lattices", "about": "These values are gathered from the members' own records, and the series may have further members that aren't given here. A pair of members is compared in the methods that have both. The methods disagree on it if two put it in opposite orders, each by more than any stated margin, and it's otherwise too close to tell if one is within that margin. Signs are counted likewise. A percentage is null where the mean size is within the margin. Agreement between methods doesn't show that they're right.", "quantities": [{"quantity": "the specific resistance at 300 K, in fΩ m²", "methods_and_checks": ["Landauer transmission at zero bias between perfect leads, by plane-wave DFT, with every method on one structure. The value is 1/G − (1/G₁ + 1/G₂)/2, where G₁ and G₂ are the ballistic conductances of the two leads alone. This method missed its lab check. On sharp joins of 27 pairs of elemental metals, the main method differed from the resistances measured in cold, mostly sputtered multilayers by a factor of 1.8 on average, with 16 too high, and several off by over threefold. A magnet counted by a quarter of the sum of its two spins' resistances. Without the 4 pairs that mix most in those samples the mean factor was 1.6. Where two pairs' measurements differ by over 75%, it ordered them rightly 83% of the time. Through a layer of h-BN it was many orders of magnitude under the one measurement, whose transferred sheet may not have been in clean contact. We found no usable measurement for a conducting liner, a residue or a compound's join."], "members": [{"member": "Cu(111)", "note": "4:1 cells of Cu:Cu3Al, with their closest rows 0° apart and strains of up to 1.1%. Other forms, in r²SCAN: 0.268 (0.01 J/m² higher).", "r²SCAN": 0.268, "PBEsol": 0.265, "LAK": 0.269}, {"member": "Mo(110)", "note": "10:3 cells of Mo:Cu3Al, with their closest rows 5° apart and strains of up to 1.1%. Other forms, in r²SCAN: 1.64 (0.01 J/m² higher).", "r²SCAN": 1.59, "PBEsol": 1.52, "LAK": 1.68}, {"member": "Ru(0001)", "note": "4:1 cells of Ru:Cu3Al, with their closest rows 0° apart and strains of up to 2.6%. Other forms, in r²SCAN: 1.25 (0.02 J/m² higher).", "r²SCAN": 1.31, "PBEsol": 1.31, "LAK": 1.3}], "agreement": {"margin": 0.02, "all methods": {"on_each_member's_sign": {"agree": 3, "disagree": 0}, "on_each_pair's_order": {"agree": 3, "disagree": 0}}, "PBEsol against r²SCAN": {"on_each_member's_sign": {"agree": 3, "disagree": 0}, "on_each_pair's_order": {"agree": 3, "disagree": 0}, "mean_difference": -0.0243, "mean_absolute_difference_as_percent_of_the_mean_size": 2.3, "mean_absolute_difference_in_changes_between_members_as_percent_of_their_mean_size": 5.3}, "LAK against r²SCAN": {"on_each_member's_sign": {"agree": 3, "disagree": 0}, "on_each_pair's_order": {"agree": 3, "disagree": 0}, "mean_difference": 0.027, "mean_absolute_difference_as_percent_of_the_mean_size": 3.2, "mean_absolute_difference_in_changes_between_members_as_percent_of_their_mean_size": 7.6}}}, {"quantity": "the work of adhesion (the least, where several interfaces were parted), in J/m²", "methods_and_checks": ["Plane-wave DFT, at 0 K, with the other methods as single points. Works of adhesion missed our lab check, on 12 similar pairs, nearly all with Cu. Clean cells at 0 K differed from the measurements, most of which were made hot, by 99% of their size on average (10 too high)."], "members": [{"member": "Cu(111)", "note": "4:1 cells of Cu:Cu3Al, with their closest rows 0° apart and strains of up to 1.1%.", "r²SCAN": 3.05, "PBEsol": 3.19, "RPBE": 2.24}, {"member": "Mo(110)", "note": "10:3 cells of Mo:Cu3Al, with their closest rows 5° apart and strains of up to 1.1%.", "r²SCAN": 3.68, "PBEsol": 3.88, "RPBE": 2.99}, {"member": "Ru(0001)", "note": "4:1 cells of Ru:Cu3Al, with their closest rows 0° apart and strains of up to 2.6%.", "r²SCAN": 3.95, "PBEsol": 4.18, "RPBE": 3.19}], "agreement": {"margin": 0.05, "all methods": {"on_each_member's_sign": {"agree": 3, "disagree": 0}, "on_each_pair's_order": {"agree": 3, "disagree": 0}}, "PBEsol against r²SCAN": {"on_each_member's_sign": {"agree": 3, "disagree": 0}, "on_each_pair's_order": {"agree": 3, "disagree": 0}, "mean_difference": 0.19, "mean_absolute_difference_as_percent_of_the_mean_size": 5.3, "mean_absolute_difference_in_changes_between_members_as_percent_of_their_mean_size": 10.0}, "RPBE against r²SCAN": {"on_each_member's_sign": {"agree": 3, "disagree": 0}, "on_each_pair's_order": {"agree": 3, "disagree": 0}, "mean_difference": -0.753, "mean_absolute_difference_as_percent_of_the_mean_size": 21.2, "mean_absolute_difference_in_changes_between_members_as_percent_of_their_mean_size": 13.3}}}]}